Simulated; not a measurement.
{"formula": "In2S3", "space_group": "Cc", "property": "surface energy and band edges", "of": {"face": "(1 1 0)", "terminations": ["S, with S at 0.87 Å and In at 1.22 Å beneath it as cut", "S, with In at 0.65 Å and S at 0.87 Å beneath it as cut"]}, "method": {"name": "r²SCAN+rVV10 on a slab, with HSE06 for the band edges that are marked so", "program": "dft", "known_error": "We haven't tested such a face's values against measurement."}, "notes": ["The surface stress is rough: in our test on one face of a metal, it went from 0.8 to 1.9 N/m with the mesh and the thickness.", "The cut breaks 4.4 In–S (2.40 to 2.50 Å) bonds per nm², for the two new faces together.", "The slab's two sides differ, so its energy and stress are their means, and any pair of numbers is in the order of the terminations.", "The slab is bare and stoichiometric. A learned potential (PET-OMat) chose its cut and starting positions, from which r²SCAN+rVV10 relaxed it, with its middle held. A reconstruction may have been missed.", "The remaining notes are on the crystal's structure and ground state.", "The gap in r²SCAN+rVV10 is typically 20 to 30% too narrow, by our tests."], "caution": "Some of these results are doubtful; see the notes after them.", "values": {"mean_surface_energy_J_per_m2": 0.59, "ionisation_energy_eV": null, "electron_affinity_eV": null, "mean_tensile_surface_stress_averaged_over_directions_N_per_m": -0.1, "outer_atoms_move_out_from_slab_middle_A": [{"S": -0.44}, {"S": 0.17}]}, "structure": {"cell": {"a": 6.851, "b": 11.776, "c": 6.816, "beta": 109.52}, "sites": [["In", "4a", 0, 0.083, 0], ["In", "4a", 0.0281, 0.2594, 0.5038], ["S", "4a", 0.1298, 0.4236, 0.354], ["S", "4a", 0.1426, 0.2602, 0.8926], ["S", "4a", 0.167, 0.0824, 0.3885]], "relaxed_in": "r²SCAN+rVV10", "starting_structure": "a calculated one from the Alexandria database", "slab": {"atoms": 40, "thickness_A": 22.6, "surface_cell": {"a": 6.82, "b": 6.81, "gamma": 99.7}}}, "ground_state": {"method": "r²SCAN+rVV10", "program": "dft", "energy_above_hull_meV_per_atom": 67, "magnetic_order": "none"}, "notes_on_the_results": {"notes": ["Once relaxed, the slab seems to have an electric field inside, which tilts its levels from one face to the other. So its levels are unreliable, and aren't given as values.", "Relaxing forms new In–S bonds of 2.49 Å in place of severed ones.", "It moves S atoms by up to 2.2 Å, so the values are of a face that has rearranged, and may no longer end as it was cut.", "The slab has next to no gap, because its faces have states of their own or charge passes between them. Moments or a larger reconstruction could open a gap and lower the energy.", "The remaining notes are on the crystal's structure and ground state.", "The crystal lies 67 meV per atom above another structure of this formula, a measured one (COD 4000813) in space group I4_1/amd."]}, "run_times": {"this_property": ["The learned potential PET-OMat, first guess at the structure, which DFT may not use (10 atoms): 7 s on 4 vCPUs (AMD EPYC).", "The learned potential PET-OMat, screening and relaxations of candidate slabs, 4 runs (at most 128 atoms): from 48 s (1 face) to 10 min (14 faces) on 16 vCPUs, summing to 15 min.", "r²SCAN+rVV10 single point, 24 runs: from 9 s (10 atoms, 150 k-points) to 5.4 min (100 atoms, 28 k-points, cell with vacuum) on 16 vCPUs, summing to 31 min.", "r²SCAN+rVV10 single point, 6 runs: from 8 s (10 atoms, 54 k-points) to 26 s (20 atoms, 30 k-points) on 4 vCPUs (AMD EPYC), summing to 83 s.", "r²SCAN+rVV10 relaxation in a fixed cell, 5 runs (cell with vacuum): from 18 s (30 atoms, 9 k-points, 4 steps) to 87 s (40 atoms, 36 k-points, 5 steps) on 16 vCPUs (AMD EPYC), summing to 3.6 min.", "r²SCAN+rVV10 single point with band energies, 2 runs (40 atoms, bands at 20 k-points, cell with vacuum): 35 s (9 k-points) and 1.8 min (64 k-points) on 16 vCPUs (AMD EPYC).", "r²SCAN+rVV10 single point with band energies, 2 runs (10 atoms, bands at 1 k-point): 6 s (3×3×3 k-mesh) and 8 s (36 k-points) on 4 vCPUs (AMD EPYC).", "HSE06 single point, 3 runs: from 12 s (10 atoms, 36 k-points) to 82 s (30 atoms, 9 k-points, cell with vacuum) on 16 vCPUs (AMD EPYC), summing to 1.9 min.", "Together these used 14 vCPU-hours.", "These runs were for 7 cuts of its faces together."]}}